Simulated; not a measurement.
{"formula": "Li3Fe2(PO4)3", "space_group": "R-3", "property": "dielectric response", "method": {"name": "r²SCAN+U (U = 2.5 eV on Fe) finite displacements for the vibrations and the Born charges, by forces and Berry phases, and HSE06 perturbation theory for the electronic permittivity, at 0 K, in its magnetic order", "program": "dft", "known_error": "In our tests of this method on magnetic insulators in which HSE06 gave a value, most of them with a U, the electronic permittivity was typically 5% from the measured one (12 crystals, whose mean errors reached 10%), and the static one typically 7% (15, many measured at room temperature, whose mean errors reached 21%)."}, "notes": ["Perturbation theory here doesn't take r²SCAN with spin, so the electronic permittivity is HSE06's, on the same structure.", "The indices and the reflectance, at normal incidence, hold well below the gap and above the vibrations, and the polarisability is by Clausius and Mossotti's relation. A single permittivity is a mean over directions, and the single index and the reflectance follow from the mean electronic permittivity. The principal indices are listed lowest first, and the birefringence is their spread.", "Tensors have x along a and y in the plane of a and b, and a Born tensor is that of the atom at its site's listed position, with a row for each direction of the field. An element's sites are numbered in the structure's order.", "The listed frequencies are harmonic, at Γ and transverse, with each degenerate set given once. Stability away from Γ wasn't calculated.", "The remaining notes are on the crystal's structure and ground state.", "A real form can lie above another if it is made at high pressure or temperature. DFT can also misrank two forms, as r²SCAN puts rutile above anatase, and hcp Co above bcc.", "In our tests on oxides, the gap in r²SCAN with a U missed measured ones by 0.5 eV on average, and was about as often too wide as too narrow.", "r²SCAN+U can choose the wrong magnetic order, or give one to a crystal that really has none."], "caution": "The crystal's structure or ground state is in some doubt; see the notes after the results.", "structure": {"cell": {"a": 8.336, "c": 22.517}, "sites": [["Li", "18f", 0.0206, 0.3825, 0.2147], ["Fe", "6c", 0, 0, 0.151], ["Fe", "6c", 0, 0, 0.3537], ["P", "18f", -0.0004, 0.7086, 0.25], ["O", "18f", 0.0031, 0.1981, 0.6932], ["O", "18f", 0.0506, 0.8362, 0.5882], ["O", "18f", 0.0927, 0.8545, 0.1986], ["O", "18f", 0.0973, 0.8655, 0.8974]], "relaxed_in": "r²SCAN+U (U = 2.5 eV on Fe)", "starting_structure": "a measured one from the Crystallography Open Database"}, "values": {"static_permittivity": 8.86, "electronic_permittivity": 3.01, "ionic_permittivity": 5.85, "refractive_index": 1.74, "principal_refractive_indices": [1.731, 1.739, 1.739], "birefringence": 0.008, "reflectance_below_the_gap": 0.072, "electronic_polarisability_Å3_per_formula_unit": 21.7, "static_permittivity_tensor": [[8.54, 0, 0], [0, 8.54, 0], [0, 0, 9.5]], "electronic_permittivity_tensor": [[3.02, 0, 0], [0, 3.02, 0], [0, 0, 3.0]], "born_charges_e": [{"site": "Li", "mean": 1.07, "tensor": [[1.1, -0.09, 0.08], [-0.07, 1.12, 0.14], [0.1, 0.13, 0.99]]}, {"site": "Fe1", "mean": 3.78, "tensor": [[3.95, 0.45, 0], [-0.45, 3.95, 0], [0, 0, 3.44]]}, {"site": "Fe2", "mean": 4.06, "tensor": [[3.95, 0.35, 0], [-0.35, 3.95, 0], [0, 0, 4.29]]}, {"site": "P", "mean": 3.94, "tensor": [[3.69, -0.69, 0.01], [0.52, 4.17, 0.59], [0.79, 0.03, 3.96]]}, {"site": "O1", "mean": -1.88, "tensor": [[-1.34, 0.57, 0.62], [0.45, -1.94, -1.12], [0.39, -0.91, -2.34]]}, {"site": "O2", "mean": -1.93, "tensor": [[-1.41, 0.3, 0.38], [0.24, -2.79, -0.43], [0.46, -0.83, -1.58]]}, {"site": "O3", "mean": -1.88, "tensor": [[-1.48, 0.26, -0.28], [0.08, -2.02, 0.72], [-0.31, 0.84, -2.13]]}, {"site": "O4", "mean": -1.94, "tensor": [[-1.84, 0.92, -0.59], [0.58, -2.51, 0.72], [-0.46, 0.91, -1.48]]}], "infrared_active_frequencies_cm-1": [120, 121, 169, 170, 192, 206, 224, 225, 245, 254, 269, 286, 290, 314, 321, 323, 396, 407, 430, 442, 444, 467, 483, 495, 549, 573, 596, 609, 610, 623, 917, 937, 991, 1018, 1025, 1095, 1114, 1232], "permittivity_that_each_adds": [0.06, 0.03, 0.14, 0.1, 0.45, 0.01, 0.6, 0.17, 0.43, 0.12, 0.09, 0.23, 0.2, 0.68, 0.0, 0.91, 0.06, 0.0, 0.21, 0.05, 0.0, 0.04, 0.01, 0.21, 0.05, 0.02, 0.1, 0.01, 0.03, 0.01, 0.11, 0.14, 0.19, 0.12, 0.08, 0.01, 0.11, 0.04], "other_optical_frequencies_cm-1": [116, 133, 139, 156, 157, 173, 198, 203, 214, 231, 233, 243, 259, 270, 293, 307, 329, 336, 402, 417, 439, 440, 456, 469, 485, 514, 550, 585, 603, 609, 619, 633, 913, 923, 989, 1006, 1021, 1075, 1122, 1204], "highest_polar_longitudinal_frequency_cm-1": 1277}, "ground_state": {"method": "r²SCAN+U", "program": "dft", "energy_above_hull_meV_per_atom": 6, "magnetic_order": "ferrimagnetic"}, "notes_on_the_results": {"notes": ["Of the 5.85 that the ions add to the mean permittivity, 0.91 comes from the vibration at 323 cm⁻¹ (kinetic energy 37% O, 34% Fe and 19% Li), 0.68 from that at 314 cm⁻¹ (63% O, 22% Li and 13% Fe) and 0.60 from that at 224 cm⁻¹ (61% O and 25% Fe). The lowest vibration that adds 0.1 or more is at 169 cm⁻¹ (43% O, 37% Fe and 14% P), and adds 0.14. The polar vibrations' mean frequency, weighted by what each adds and taken over inverse squares, is 283 cm⁻¹. That leaves out those under 169 cm⁻¹, which together add only 0.09.", "The lowest optical vibration's kinetic energy is 73% O and 19% P, and the highest one's 64% O and 36% P.", "The structure's symmetry forbids piezoelectricity.", "For comparison, the crystal was relaxed again and calculated wholly in PBEsol, with a U of 3.5 eV on Fe. Its volume there is 0.4% larger. Its gap on the k-mesh is then 2.05 eV. That gives a mean electronic permittivity of 3.62 and a static one of 10.2, with the lowest vibration at 111 cm⁻¹. That relaxation, and any run in PBEsol with phonons or Berry phases, count in this record's times, but not in its values.", "The remaining notes are on the crystal's structure and ground state.", "The crystal lies 6 meV per atom above another structure of this formula, one from the Materials Project in space group P2_1/c.", "Its opposed Fe moments are equal, as in an antiferromagnet, and it counts as ferrimagnetic only because no symmetry relates their sites."]}, "run_times": {"this_property": ["r²SCAN+U finite-difference Γ-point phonons with their ground state (40 atoms, 50 k-points, spin-polarised): 36 min on 16 vCPUs (Intel Xeon).", "r²SCAN+U single point with Berry-phase polarisation, 41 runs (40 atoms, 4×4×4 k-mesh, spin-polarised): 28 s to 2.7 min each on 16 vCPUs (Intel Xeon), summing to 53 min.", "HSE06 single point (40 atoms, 16 k-points, spin-polarised): 67 s on 16 vCPUs (Intel Xeon).", "HSE06 DFPT permittivity and Born charges with their ground state (40 atoms, 16 k-points, further k-points of its own for the field's response, spin-polarised): 12 min on 32 vCPUs (Intel Xeon).", "PBEsol+U single point (40 atoms, 25 k-points, spin-polarised): 24 s on 4 vCPUs (Intel Xeon).", "PBEsol+U single point (40 atoms, 98 k-points, spin-polarised): 14 s on 16 vCPUs (AMD EPYC).", "PBEsol+U relaxation (40 atoms, 25 k-points, spin-polarised, 5 steps): 9 s on 16 vCPUs (AMD EPYC).", "PBEsol+U single point with band energies, 3 runs (40 atoms, 98 k-points, spin-polarised): from 21 s (bands at 15 k-points) to 27 s (bands at 47 k-points) on 16 vCPUs (AMD EPYC), summing to 71 s.", "PBEsol+U DFPT Γ-point phonons, permittivity and Born charges with their ground state (40 atoms, 50 k-points, further k-points of its own for the field's response, spin-polarised): 8.7 min on 16 vCPUs (Intel Xeon).", "Together these used 33 vCPU-hours."]}}